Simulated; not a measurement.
{"formula": "Y5PdAl4", "space_group": "P4/mmm", "property": "relaxed structure and formation energy", "method": {"name": "r²SCAN", "program": "dft", "known_error": "On alloys and other crystals with few anions or none in our tests, it missed measured formation enthalpies by 0.05 eV per atom and volumes by 1.5% on average. Its competing phases and elements may have used any of our builds. Put on one zero, their energies agreed within 0.13 meV per atom in nine of ten, but about one magnetic run in fifty ended in another state."}, "notes": ["A learned potential took the relaxation's first steps, and DFT finished it. No distortion of lower symmetry was looked for, except any that an order of spins or orbitals brings, so the crystal may be unstable against one.", "The hull is built from a list of measured and predicted phases of these elements, in the same method. Most of those were relaxed by a learned potential and then loosely by DFT, which in a few left the potential's cell as it was.", "In our tests the cohesive energies of 22 transition metals missed by 0.4 eV per atom on average, and a compound carries its elements' errors in proportion.", "The states at the Fermi level are averaged over about 0.1 eV.", "A label such as Y1 counts that element's sites, in the structure's order.", "The formation energy is relative to hcp Y (ferromagnetic in r²SCAN, unlike the real metal; the moments lower that metal by about 40 meV per Y atom), fcc Pd (ferromagnetic in r²SCAN, unlike the real metal; the moments lower that metal by about 10 meV per Pd atom) and fcc Al.", "Our list of phases has no other structure of this formula, so none was compared."], "structure": {"cell": {"a": 3.578, "c": 17.968}, "sites": [["Y", "1a", 0, 0, 0], ["Y", "2g", 0, 0, 0.2025], ["Y", "2g", 0, 0, 0.4059], ["Pd", "1d", 0.5, 0.5, 0.5], ["Al", "2h", 0.5, 0.5, 0.101], ["Al", "2h", 0.5, 0.5, 0.3035]], "relaxed_in": "r²SCAN", "before_relaxation": {"source": "a calculated one from the Alexandria database", "space_group": "P4/mmm", "cell": {"a": 3.591, "c": 17.947}, "sites": [["Y", "1a", 0, 0, 0], ["Y", "2g", 0, 0, 0.2022], ["Y", "2g", 0, 0, 0.4053], ["Pd", "1d", 0.5, 0.5, 0.5], ["Al", "2h", 0.5, 0.5, 0.1009], ["Al", "2h", 0.5, 0.5, 0.303]]}}, "values": {"formation_energy_eV_per_atom": -0.529, "energy_above_hull_meV_per_atom": 41, "cohesive_energy_eV_per_atom": 4.44, "band_gap_eV": 0.0, "states_at_fermi_level_per_eV_per_atom": 0.34, "unenhanced_sommerfeld_coefficient_mJ_per_K2_per_mol_of_atoms": 0.81, "density_g_per_cm3": 4.76, "volume_Å3_per_atom": 23.0, "magnetic_order": "none", "dimensions_of_bonding": 3, "is_polar": false, "nearest_neighbours_Å": {"Y–Pd": 3.04, "Y–Al": 3.11}, "neighbours": {"Y1": "8 Al at 3.11 Å and 6 Y (4 at 3.58 and 2 at 3.64 Å)", "Y2": "8 Al (4 at 3.11 and 4 at 3.12 Å) and 6 Y (4 at 3.58, 1 at 3.64 and 1 at 3.66 Å)", "Y3": "4 Pd at 3.04 Å, 4 Al at 3.13 Å and 6 Y (1 at 3.38, 4 at 3.58 and 1 at 3.66 Å)", "Pd": "8 Y at 3.04 Å, 2 Al at 3.53 Å and 4 Pd at 3.58 Å", "Al1": "8 Y (4 at 3.11 and 4 at 3.12 Å)", "Al2": "8 Y (4 at 3.11 and 4 at 3.13 Å)"}, "shortest_distances_of_other_pairs_Å": {"Al–Al": 3.58}, "lowest_mixture_of_other_formulas": [{"formula": "Y3Al2", "space_group": "I4/mcm", "share_of_atoms": 0.625, "formation_energy_eV_per_atom": -0.4, "structure_is_by_analogy": true}, {"formula": "YPdAl", "space_group": "Pnma", "share_of_atoms": 0.263, "formation_energy_eV_per_atom": -0.916, "structure_is_from": "the Materials Project"}, {"formula": "Y3PdAl5", "space_group": "P-62m", "share_of_atoms": 0.113, "formation_energy_eV_per_atom": -0.708, "structure_is_from": "Alexandria"}], "energy_above_that_mixture_meV_per_atom": 41}, "notes_on_the_results": {"notes": ["The relaxed crystal is itself among the listed phases, one from Alexandria.", "No lower state came from starting with parallel spins."]}, "run_times": {"relaxation_and_ground_state": ["The learned potential PET-MAD, first guess at the structure, which DFT may not use (10 atoms): 13 s on 4 vCPUs (AMD EPYC).", "r²SCAN single point, 5 runs (10 atoms): from 10 s (144 k-points, light settings) to 17 s (392 k-points) on 4 vCPUs (AMD EPYC), summing to 69 s.", "r²SCAN relaxation (10 atoms, 162 k-points, 4 steps): 16 s on 4 vCPUs (AMD EPYC).", "r²SCAN single point with band energies (10 atoms, 256 k-points, bands at 124 k-points): 9 s on 16 vCPUs (AMD EPYC).", "Together these used 8.9 vCPU-minutes."]}}